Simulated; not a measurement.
{"film": "amorphous In–Ga–Zn oxide (In:Ga:Zn = 5:1:3)", "defect": "one H in an oxygen vacancy", "method": "Plane-wave PAW DFT in VASP 6.6.1, with the potentials In_d, Ga_d_GW, Zn, O and H, at 450 eV, in a periodic amorphous cell of about 72 metal atoms, made self-consistent at the one k-point (¼, ¼, ¼). Each run begins with a rough one in PBEsol, which in a charged cell gives a BRMIX warning, as it starts from neutral atoms. Every run is a single point at a structure that r²SCAN relaxed in our DFT code, in a cell that a learned potential had quenched. A defect's structure is a minimum from a search about one site. It needn't be the lowest there, nor its charge the stable one. The cell has one defect for about 100 O, and a uniform background cancels any charge. Its O are matched to the perfect film's by the least movement, which also names any vacant site, and a distance from the defect is from the nearest of that site and its H. r²SCAN and LAK are meta-GGAs, and HSE06 is a screened hybrid. A quadrupole coupling, as NMR sees it, is C_Q = eQV_zz/h, where V_zz is the largest principal value in size of the electric field gradient at the nucleus, with the atoms at rest and no spin. η is that tensor's asymmetry, from 0 to 1, and near 1 the sign of C_Q means little. Q is 2.85783 for ²H, −25.58 for ¹⁷O, 772 for ¹¹⁵In, 107 for ⁷¹Ga and 122 for ⁶⁷Zn, in mb (Pyykkö, Mol. Phys. 116, 1328, 2018), the last good to 8%. The cores are frozen, so their polarisation is left out. The atoms described are any H, any hydroxyl's O, the nearest metal to any H on metal and, where electrons are trapped, the nearby metal or pair of metals whose spheres gain most s electrons in r²SCAN. Beside an H, those must also match the metals that hold the electrons in our DFT code. If that leaves no O or no metal, the most changed one is added, which is that within 4 Å whose 1s level the defect moves most, up or down. In, Ga and Zn count as bonded to O within 2.65, 2.35 and 2.5 Å, and to H within 2.45, 2.2 and 2.25, and H to O within 1.3.", "film's_making": "The film is modelled by 6 cubic, periodic and stoichiometric cells of 168 atoms, with no surface and no hydrogen of their own. A learned potential cooled each from a melt, at 10 K/ps from 1,900 to 700 K, at no pressure. 2 more of this film's cells were dropped for beginning to crystallise. r²SCAN relaxed the cells to zero pressure, though a cube keeps a shear stress of about 1 GPa, and aged them: it put a vacancy (neutral, and +2) or a proton at each O, or a hydride beside each metal atom, relaxed, undid that and relaxed again, and kept any form that was over 0.04 eV lower with no O–O or metal–metal bond. A wider search can still find lower ones. A sputtered or ALD film isn't made so, and its structure may differ.", "known_errors": "Against PySCF's r²SCAN with all electrons in 11 small molecules, the gradients at In, Ga and Zn were on average 10 to 12% too small with the usual potentials, and 2 to 4% with semicore ones, which free the next s and p shells. With either they were about 4% too small at O, and 3% too large at H. In four cells of amorphous InGaZnO₄, semicore potentials raised In's by 10%, Ga's by 9% and Zn's by 4%. No value here is corrected for that. In five defects' cells with the usual potentials, a cutoff of 600 eV or four k-points moved an element's in r²SCAN by under 1% on average. No larger cell was tried, and no second code has repeated a film.", "lab_check": "Against seven measured couplings of Zn, Ga and O in crystalline oxides and hydroxides, r²SCAN's median miss was 20%, which misses our bar of 15%, LAK's 20% and HSE06's 18%. r²SCAN's were 20 to 26% too small at three Ga, 43% at the one Zn, and up to 17% too large at three O. With semicore potentials, which we tried afterwards, its median miss was 18%. We found none at In or H, or in a film.", "series": "Quadrupole couplings: single H atoms in oxygen vacancies in amorphous In–Ga–Zn oxide (In:Ga:Zn = 5:1:3)", "cell": {"name": "cell 6, site 78", "atoms_with_no_defect": "In40 Ga8 Zn24 O96", "side_Å": 12.89, "film's_density_g/cm³": 6.31}, "charge": "+1", "hydrogen_is": "H on metal", "metals_about_the_vacant_site_in_the_perfect_film": "In3Zn", "atoms_within_4_Å_of_the_defect_or_described_below,_by_their_numbers_in_this_cell,_xyz_in_Å": "the vacant site: -0.13 -0.23 -0.20; H 167: 0.00 0.00 0.00; Zn 67: 1.01 1.26 -0.08; In 7: -0.88 -0.32 1.77; In 11: -1.83 0.13 -1.61; O 143: -2.53 -0.37 0.35; O 156: -0.28 -2.51 0.85; In 18: -0.04 -2.83 -1.35; O 166: 2.76 0.55 0.52; O 107: 1.63 -1.80 -1.88; O 150: -1.41 2.19 -1.27; O 106: 0.95 0.19 2.82; Zn 71: 2.71 -1.22 -0.50; O 165: -0.12 0.17 -3.23; O 160: 0.47 2.94 0.77; O 81: -1.73 -1.89 -2.28; O 83: 1.44 2.21 -1.75; O 99: -1.90 1.56 2.23; Ga 46: 2.55 -0.32 2.17; Zn 61: -0.10 2.06 -2.90; In 31: -1.71 3.15 0.58; O 146: 2.70 -2.03 1.36; O 123: -1.70 -1.57 3.25; Zn 65: 1.36 -3.45 1.65", "nuclei": [{"nucleus": "²H of atom 167", "is": "an H on metal", "neighbours_(and_how_many_O_each_metal_has)": "Zn at 1.62 Å (3 O), In at 2.00 Å (5 O), In at 2.44 Å (5 O); nearest O at 2.58 and 2.67 Å", "C_Q_MHz": {"r²SCAN": 0.053, "LAK": 0.054, "HSE06": 0.054}, "η": {"r²SCAN": 0.47, "LAK": 0.47, "HSE06": 0.48}}, {"nucleus": "¹⁷O of atom 165", "is": "the most changed O within 4 Å", "neighbours_(and_how_many_O_each_metal_has)": "Zn at 1.93 Å (4 O), Zn at 1.98 Å (4 O), Zn at 2.00 Å (4 O), In at 2.35 Å (5 O)", "from_the_defect_Å": 3.05, "in_the_perfect_film": "Zn at 1.90 Å (4 O), Zn at 1.94 Å (4 O), Zn at 1.95 Å (4 O), In at 2.64 Å (6 O)", "moved_from_there_Å": 0.16, "in_the_perfect_film_in_r²SCAN": {"C_Q_MHz": 5.45, "η": 0.47}, "C_Q_MHz": {"r²SCAN": 5.45, "LAK": 5.09, "HSE06": 5.64}, "η": {"r²SCAN": 0.46, "LAK": 0.48, "HSE06": 0.46}}, {"nucleus": "⁶⁷Zn of atom 67", "is": "the nearest metal to an H on metal", "neighbours": "O at 1.96, 1.96 and 1.98 Å; H at 1.62 Å; nearest metal Zn at 2.69 Å", "from_the_defect_Å": 1.62, "in_the_perfect_film": "O at 1.90, 1.97, 1.98 and 1.99 Å; nearest metal Zn at 2.68 Å", "moved_from_there_Å": 0.11, "in_the_perfect_film_in_r²SCAN": {"C_Q_MHz": -16.0, "η": 0.57}, "C_Q_MHz": {"r²SCAN": 12.1, "LAK": 12.5, "HSE06": 12.5}, "η": {"r²SCAN": 0.92, "LAK": 0.92, "HSE06": 0.96}}], "other_atoms_within_4_Å": {"columns": "the atom (and its neighbours), its distance from the defect in Å, C_Q in MHz in the perfect film in r²SCAN, the same here in r²SCAN, LAK and HSE06, and η here in r²SCAN", "rows": ["In 7 (5 O and 1 H, was 6 O) 2.00 -159 130 130 137 0.37", "In 11 (5 O and 1 H, was 6 O) 2.24 234 160 159 167 0.75", "O 143 (In3Zn) 2.47 2.29 4.22 3.91 4.48 0.09", "O 156 (In3Zn) 2.51 2.61 -2.46 -2.31 -2.67 0.58", "In 18 (5 O) 2.84 -174 -334 -330 -357 0.25", "O 166 (Ga2Zn2) 2.86 1.65 1.49 1.41 1.58 0.41", "O 107 (In2Zn) 2.89 5.06 4.84 4.58 5.02 0.53", "O 150 (In2Zn2) 2.90 4.45 4.38 4.17 4.57 0.82", "O 106 (In2Ga) 2.98 6.01 6.05 5.64 6.31 0.49", "Zn 71 (4 O) 3.01 -26.2 -26.5 -26.8 -27.6 0.86", "O 160 (In2Zn2) 3.07 2.18 1.99 1.74 2.17 0.81", "O 81 (In3Zn) 3.10 1.86 2.39 2.30 2.53 0.37", "O 83 (GaZn3) 3.16 1.61 1.77 1.61 1.90 0.80", "O 99 (In2Zn2) 3.32 2.65 2.55 2.42 2.64 0.30", "Ga 46 (4 O) 3.37 -20.1 -19.2 -19.3 -20.2 0.56", "Zn 61 (4 O) 3.54 27.3 27.8 28.0 28.2 0.68", "In 31 (6 O) 3.63 -241 -210 -210 -222 0.64", "O 146 (InGaZn2) 3.64 2.28 2.24 2.14 2.33 0.51", "O 123 (In4) 3.99 -2.65 -2.54 -2.36 -2.72 0.77", "Zn 65 (4 O) 4.00 31.0 32.6 33.2 32.8 0.20"]}, "run_times": ["r²SCAN ground state, with core levels and field gradients, in VASP, 2 runs (168 atoms): 517 to 766 s each on 16 vCPUs (AMD EPYC, Intel Xeon).", "LAK ground state, with core levels and field gradients, in VASP (168 atoms): 635 s on 16 vCPUs (Intel Xeon).", "HSE06 ground state, with core levels and field gradients, in VASP (168 atoms): 2,204 s on 16 vCPUs (Intel Xeon)."]}